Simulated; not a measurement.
{"formula": "V3Sn", "space_group": "Pm-3n", "property": "magnetocrystalline anisotropy and orbital moments", "method": {"name": "r²SCAN with spin–orbit coupling, in the projected form, by second variation, summed by tetrahedra, without the spins' canting", "program": "dft", "known_error": "On 20 ferromagnetic metals in our tests, given their measured structures and orders, it had the measured easy direction for 16 and the anisotropy constant within a factor of two for 10, but another order can reverse its sign. r²SCAN has no unique form for spins that can tilt. On 60 random magnets with small cells, in the DFT code but with smearing, older PAW data and coarser k-meshes, the spin–orbit part in its multicollinear form, which we trust less, differed from the projected form's by a median of 21%, and had the other sign for 6."}, "notes": ["The anisotropy is for 0 K, and includes the dipolar energy. We haven't tested the orbital moments against measurements.", "The remaining notes are on the crystal's structure and ground state.", "r²SCAN can give a metal moments that are too large, or that the real one lacks, and can choose the wrong order.", "r²SCAN's large moments on V made several metals' volumes over 5% too large in our tests."], "caution": "Some of these results are doubtful; see the notes after them.", "structure": {"cell": {"a": 5.027}, "sites": [["V", "6c", 0.25, 0, 0.5], ["Sn", "2a", 0, 0, 0]], "relaxed_in": "r²SCAN", "starting_structure": "a measured one from the Crystallography Open Database"}, "values": {"anisotropy_constant_MJ_per_m3": 0.049, "anisotropy_energy_meV_per_magnetic_atom": 0.0065, "easy_axis": "[1 −1 −1]", "direction_is_clear_of_the_k_point_error": true, "orbital_moments_μB": {"spins along [1 −1 −1]": {"V": -0.017}, "spins along [110]": {"V": -0.02}}}, "ground_state": {"method": "r²SCAN", "program": "dft", "energy_above_hull_meV_per_atom": 0, "magnetic_order": "antiferromagnetic"}, "notes_on_the_results": {"notes": ["In the calculated order, spins are opposed in all of the V–V pairs at 2.51 Å and in half at 3.08 Å. The real crystal's pattern can be another.", "Spin–orbit coupling is added to the collinear state by second variation. In r²SCAN the spin moments within atomic spheres are V ±1.51 μB.", "The easy axis is [1 −1 −1]. Spins at right angles to it, along [110], cost 0.0065 meV per magnetic atom more, so K = 0.049 MJ/m³, to within about 0.024 from the k-points and how they are summed. The order has less symmetry than the crystal, and these directions are for one of its domains.", "In meV per magnetic atom, the energy along [110] less that along [1 −1 −1] is made of +0.0053 from spin–orbit coupling in second variation with smearing, −0.0063 from removing the smearing and +0.0075 from the dipolar fields between the atoms (without a sample's shape). Half the change in each element's spin–orbit energy is V −0.0198, Sn +0.0249. That splits what two elements cause together equally between them, and would add up to the first part if second order were exact. The shares leave out what removing the smearing adds, so they are at best a rough guide to which element causes the anisotropy.", "Orbital moments are means over a site's atoms, projected on orthogonalised (Löwdin) atomic orbitals, in second variation, and positive where parallel to the atom's spin.", "The elements' parts nearly cancel, so second variation may be far off a self-consistent result.", "The dipolar part is summed over the spin density of the run without spin–orbit coupling. It leaves out each atom's field on itself, taking an atom to be all the points that lie nearest to it. With touching spheres as the atoms, it would be +0.0070 meV per magnetic atom, in place of +0.0075.", "In its projected form, r²SCAN sees the spin density only along the direction that is being tested, so a tilt of the spins away from that direction has no exchange field. Symmetry lets the spins cant when they lie along some of these directions. The projected form leaves out the energy of that canting, which can exceed the whole anisotropy, and reverse its sign.", "The finest k-mesh has 4,000 points. The directions' energies are summed on it by tetrahedra, which have no smearing but converge more slowly with the k-mesh. The density, the spin and orbital moments and the elements' shares have a Gaussian smearing of 0.1 eV. The PAW data and the cutoff, of 429 eV, are the defaults of the DFT code.", "The remaining notes are on the crystal's structure and ground state.", "In its magnetic order, a distortion strains the crystal by up to 0.3% and shifts atoms by up to 0.04 Å, which is averaged out in the structure that is given."]}, "run_times": {"this_property": ["r²SCAN single point (8 atoms, 500 k-points, spin-polarised): 16 s on 4 vCPUs (Intel Xeon).", "NumPy and SciPy, dipolar sum over the spin density: 2 s on 4 vCPUs (Intel Xeon).", "r²SCAN single point with force-theorem magnetic anisotropy, continued from the converged state (8 atoms, 500 k-points, 4,000-point k-mesh for the non-self-consistent bands, spin-polarised): 3.2 min on 4 vCPUs (Intel Xeon).", "Together these used 14 vCPU-minutes."]}}